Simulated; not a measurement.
{"material": "monolayer HfS₂ on Ga(010)", "family": "contacts to monolayer semiconductors", "design": {"channel": "HfS2", "contact": "Ga", "face": null}, "system": "monolayer HfS₂ on Ga(010)", "channel": "HfS₂", "contact": "Ga", "contact_structure": "α-gallium", "contact_face": "(010)", "method": "One unstrained sheet on a slab of the contact, relaxed in r²SCAN+rVV10 by our DFT code, with 0.1 eV of Gaussian smearing, from a structure that the learned potential PET-MAD had chosen and relaxed. The free sheet's HSE06 band edges, with spin–orbit shifts from r²SCAN in VASP, are placed by the electrostatic potential at the sheet's innermost atoms. The values are the cells' weighted mean.", "check_against_measurements": {"summary": "Against published spectra of 18 monolayers on clean conductors (such as those of Bruix et al.), hole barriers were 0.20 eV off (root mean square, and 0.64 at worst), and the change from one channel to another 0.13 eV off, while three monolayer transistors' electron barriers (Xing et al. and Liu et al.) were 0.16 to 0.63 eV under the calculated ones. The change from one contact to another is much less sure: in those spectra it was 0.23 eV off, no better than predicting no change (0.20), and in devices, mostly of thicker flakes that were calculated as one sheet, it was 0.34 eV off against 0.42, a gain that rests on one laboratory's series, with only 5 of 14 large calculated changes measured at half their size or more. One more measured contact gave no result, as its relaxation didn't settle. A later comparison, with one spectrum each of MoSSe, WSSe, PtTe₂, phosphorene, arsenene and PbI₂ (such as that of Sakano et al.), was worse: their hole barriers were 0.38 eV off (0.73 for phosphorene), and a change of channel 0.41 eV, against 0.73 for predicting none. Beyond those, only the dichalcogenides of Mo and W, PtSe₂, InSe and GaSe were compared. The other properties, the metallic compounds and most of the other contacts weren't.", "properties": {"electron barrier": {"bar": "missed, with an error of 0.23 eV in a change of contact in spectra, against 0.20 for predicting no change, though it met the bar in devices and, over all the spectra, for a change of channel", "least_change_taken_as_resolved": "0.45 eV"}, "hole barrier": {"bar": "missed, with an error of 0.23 eV in a change of contact in spectra, against 0.20 for predicting no change, though it met the bar in devices and, over all the spectra, for a change of channel", "least_change_taken_as_resolved": "0.45 eV"}}, "failed": {"a barrier's change between two contacts, against spectra": "an error in a change of 0.23 eV, against a bar of 0.40 and 0.20 for predicting no change, though it beat that against devices"}}, "limits": "This is an ideal, clean and static contact to an undoped sheet, unlike a metal that is evaporated straight onto one. The free sheet's edges are moved rigidly, which leaves out the contact's screening of the gap and the mixing of their states. Barriers read from transistors can be far lower. Only pure Fe, Co and Ni have spin, and no charge density wave is looked for, though a contact's free top layer can relax into one. The sheet can shift one thin slab's work function by up to about 0.3 eV.", "caution": "Some of these results are doubtful; see the notes after them.", "definitions": "The electron barrier is the sheet's conduction edge less the Fermi level, and the hole barrier the Fermi level less its valence edge. The spacing is between the two facing planes of atoms. The work of separation parts the two without letting either relax.", "free_sheet": {"structure": "1T", "lattice_A": [3.633, 3.633], "ionisation_energy_eV": 6.946, "electron_affinity_eV": 4.893}, "values": {"electron_barrier_eV": 0.32, "hole_barrier_eV": 1.733, "work_function_of_slab_underside_eV": 4.814, "vacuum_level_change_on_adding_sheet_eV": 0.245, "rigid_work_of_separation_J_per_m2": 0.54, "spacing_between_outer_planes_A": 2.43}, "cells": [{"contact_thickness": "6 planes", "contact_strains": [-0.0043, -0.044], "area_A2": 57.16, "weight": 0.5, "values": {"electron_barrier_eV": 0.309, "hole_barrier_eV": 1.744, "work_function_of_slab_underside_eV": 4.772, "vacuum_level_change_on_adding_sheet_eV": 0.279, "rigid_work_of_separation_J_per_m2": 0.549, "spacing_between_outer_planes_A": 2.446}, "largest_force_eV_per_A": 0.039, "structure_from_learned_potential": {"cell_A": [[0.0, 6.293, 0.0], [-9.083, -3.146, 0.0], [0.0, 0.0, 29.088]], "symbols": ["Hf", "S", "S", "Hf", "S", "S", "Hf", "S", "S", "Hf", "S", "S", "Hf", "S", "S", "Ga", "Ga", "Ga", "Ga", "Ga", "Ga", "Ga", "Ga", "Ga", "Ga", "Ga", "Ga", "Ga", "Ga", "Ga", "Ga", "Ga", "Ga", "Ga", "Ga", "Ga", "Ga", "Ga", "Ga", "Ga", "Ga", "Ga", "Ga", "Ga", "Ga", "Ga", "Ga", "Ga", "Ga", "Ga", "Ga"], "positions_A": [[-12.185, 2.394, 20.622], [-12.183, 4.47, 22.074], [-10.341, 3.437, 19.163], [-8.56, 2.372, 20.669], [-8.548, 4.475, 22.082], [-6.717, 3.43, 19.17], [-10.36, 5.512, 20.661], [-10.383, 7.625, 22.064], [-8.571, 6.576, 19.169], [-4.92, 2.37, 20.664], [-4.906, 4.487, 22.062], [-3.111, 3.414, 19.145], [-6.732, 5.535, 20.666], [-6.739, 7.626, 22.088], [-4.936, 6.585, 19.184], [-2.928, 3.084, 16.598], [-0.131, 0.018, 16.632], [-6.056, -0.044, 16.463], [-0.397, 3.682, 16.622], [-6.654, 3.692, 16.583], [-3.491, 0.501, 16.564], [-4.517, -1.634, 15.059], [-1.53, 1.552, 14.988], [-7.612, 1.58, 15.044], [-1.999, 5.224, 15.04], [-8.119, -1.064, 15.017], [-5.051, 2.093, 15.091], [-1.514, 4.72, 12.626], [-7.569, -1.573, 12.626], [-4.542, 1.573, 12.626], [-8.084, 2.109, 12.626], [-5.057, -1.038, 12.626], [-2.029, 2.109, 12.626], [-3.028, 0.0, 11.088], [0.0, 3.146, 11.088], [-6.055, 3.146, 11.088], [-0.515, 0.536, 11.088], [-6.571, 0.536, 11.088], [-3.543, 3.682, 11.088], [-9.083, -3.146, 8.662], [-6.055, 0.0, 8.662], [-3.028, 3.146, 8.662], [-6.571, 3.682, 8.662], [-3.543, 0.536, 8.662], [-0.515, 3.682, 8.662], [-1.514, 1.573, 7.0], [-7.569, 1.573, 7.0], [-4.542, -1.573, 7.0], [-8.084, -1.038, 7.0], [-5.057, 2.109, 7.0], [-2.029, 5.255, 7.0]]}, "structure_after_dft": {"cell_A": [[0.0, 6.293, 0.0], [-9.083, -3.146, 0.0], [0.0, 0.0, 29.088]], "symbols": ["Hf", "S", "S", "Hf", "S", "S", "Hf", "S", "S", "Hf", "S", "S", "Hf", "S", "S", "Ga", "Ga", "Ga", "Ga", "Ga", "Ga", "Ga", "Ga", "Ga", "Ga", "Ga", "Ga", "Ga", "Ga", "Ga", "Ga", "Ga", "Ga", "Ga", "Ga", "Ga", "Ga", "Ga", "Ga", "Ga", "Ga", "Ga", "Ga", "Ga", "Ga", "Ga", "Ga", "Ga", "Ga", "Ga", "Ga"], "positions_A": [[-12.216, 2.329, 20.457], [-12.232, 4.393, 21.922], [-10.37, 3.382, 18.981], [-8.605, 2.306, 20.519], [-8.59, 4.406, 21.916], [-6.752, 3.368, 19.004], [-10.414, 5.445, 20.508], [-10.43, 7.561, 21.903], [-8.635, 6.521, 18.985], [-4.949, 2.31, 20.517], [-4.958, 4.432, 21.89], [-3.157, 3.347, 18.992], [-6.788, 5.475, 20.506], [-6.782, 7.557, 21.923], [-4.988, 6.532, 18.997], [-2.943, 3.077, 16.54], [-0.108, -0.003, 16.598], [-6.0, -0.012, 16.528], [-0.441, 3.692, 16.571], [-6.646, 3.702, 16.529], [-3.458, 0.532, 16.508], [-4.49, -1.617, 15.118], [-1.462, 1.526, 15.017], [-7.557, 1.564, 15.092], [-2.015, 5.258, 15.05], [-8.095, -0.999, 15.066], [-5.054, 2.126, 15.116], [-1.514, 4.72, 12.687], [-7.569, -1.573, 12.687], [-4.542, 1.573, 12.687], [-8.084, 2.109, 12.687], [-5.057, -1.038, 12.687], [-2.029, 2.109, 12.687], [-3.028, 0.0, 11.187], [0.0, 3.146, 11.187], [-6.055, 3.146, 11.187], [-0.515, 0.536, 11.187], [-6.571, 0.536, 11.187], [-3.543, 3.682, 11.187], [-9.083, -3.146, 8.781], [-6.055, 0.0, 8.781], [-3.028, 3.146, 8.781], [-6.571, 3.682, 8.781], [-3.543, 0.536, 8.781], [-0.515, 3.682, 8.781], [-1.514, 1.573, 7.135], [-7.569, 1.573, 7.135], [-4.542, -1.573, 7.135], [-8.084, -1.038, 7.135], [-5.057, 2.109, 7.135], [-2.029, 5.255, 7.135]]}}, {"contact_thickness": "8 planes", "contact_strains": [-0.0043, -0.044], "area_A2": 57.16, "weight": 0.5, "values": {"electron_barrier_eV": 0.33, "hole_barrier_eV": 1.723, "work_function_of_slab_underside_eV": 4.855, "vacuum_level_change_on_adding_sheet_eV": 0.212, "rigid_work_of_separation_J_per_m2": 0.531, "spacing_between_outer_planes_A": 2.414}, "largest_force_eV_per_A": 0.021, "structure_from_learned_potential": {"cell_A": [[0.0, 6.293, 0.0], [-9.083, -3.146, 0.0], [0.0, 0.0, 32.91]], "symbols": ["Hf", "S", "S", "Hf", "S", "S", "Hf", "S", "S", "Hf", "S", "S", "Hf", "S", "S", "Ga", "Ga", "Ga", "Ga", "Ga", "Ga", "Ga", "Ga", "Ga", "Ga", "Ga", "Ga", "Ga", "Ga", "Ga", "Ga", "Ga", "Ga", "Ga", "Ga", "Ga", "Ga", "Ga", "Ga", "Ga", "Ga", "Ga", "Ga", "Ga", "Ga", "Ga", "Ga", "Ga", "Ga", "Ga", "Ga", "Ga", "Ga", "Ga", "Ga", "Ga", "Ga", "Ga", "Ga", "Ga", "Ga", "Ga", "Ga"], "positions_A": [[-12.18, 2.397, 24.445], [-12.178, 4.474, 25.897], [-10.336, 3.441, 22.985], [-8.556, 2.376, 24.492], [-8.544, 4.48, 25.903], [-6.712, 3.433, 22.992], [-10.357, 5.516, 24.484], [-10.379, 7.629, 25.887], [-8.568, 6.58, 22.99], [-4.915, 2.374, 24.488], [-4.903, 4.492, 25.884], [-3.108, 3.417, 22.966], [-6.728, 5.539, 24.487], [-6.734, 7.63, 25.91], [-4.931, 6.589, 23.006], [-2.927, 3.083, 20.423], [-0.124, 0.019, 20.459], [-6.05, -0.046, 20.298], [-0.399, 3.687, 20.452], [-6.649, 3.69, 20.412], [-3.489, 0.502, 20.398], [-4.514, -1.632, 18.898], [-1.525, 1.551, 18.83], [-7.604, 1.578, 18.887], [-2.0, 5.227, 18.882], [-8.117, -1.06, 18.862], [-5.047, 2.092, 18.93], [-1.514, 4.72, 16.478], [-7.569, -1.573, 16.478], [-4.542, 1.573, 16.478], [-8.084, 2.109, 16.478], [-5.057, -1.038, 16.478], [-2.029, 2.109, 16.478], [-3.028, 0.0, 14.979], [0.0, 3.146, 14.979], [-6.055, 3.146, 14.979], [-0.515, 0.536, 14.979], [-6.571, 0.536, 14.979], [-3.543, 3.682, 14.979], [-9.083, -3.146, 12.602], [-6.055, 0.0, 12.602], [-3.028, 3.146, 12.602], [-6.571, 3.682, 12.602], [-3.543, 0.536, 12.602], [-0.515, 3.682, 12.602], [-1.514, 1.573, 11.085], [-7.569, 1.573, 11.085], [-4.542, -1.573, 11.085], [-8.084, -1.038, 11.085], [-5.057, 2.109, 11.085], [-2.029, 5.255, 11.085], [-7.569, -1.573, 8.666], [-4.542, 1.573, 8.666], [-1.514, 4.72, 8.666], [-5.057, -1.038, 8.666], [-2.029, 2.109, 8.666], [-8.084, 2.109, 8.666], [-9.083, 0.0, 7.0], [-6.055, 3.146, 7.0], [-3.028, 0.0, 7.0], [-6.571, 0.536, 7.0], [-3.543, 3.682, 7.0], [-0.515, 0.536, 7.0]]}, "structure_after_dft": {"cell_A": [[0.0, 6.293, 0.0], [-9.083, -3.146, 0.0], [0.0, 0.0, 32.91]], "symbols": ["Hf", "S", "S", "Hf", "S", "S", "Hf", "S", "S", "Hf", "S", "S", "Hf", "S", "S", "Ga", "Ga", "Ga", "Ga", "Ga", "Ga", "Ga", "Ga", "Ga", "Ga", "Ga", "Ga", "Ga", "Ga", "Ga", "Ga", "Ga", "Ga", "Ga", "Ga", "Ga", "Ga", "Ga", "Ga", "Ga", "Ga", "Ga", "Ga", "Ga", "Ga", "Ga", "Ga", "Ga", "Ga", "Ga", "Ga", "Ga", "Ga", "Ga", "Ga", "Ga", "Ga", "Ga", "Ga", "Ga", "Ga", "Ga", "Ga"], "positions_A": [[-12.256, 2.314, 24.247], [-12.268, 4.377, 25.714], [-10.408, 3.368, 22.772], [-8.647, 2.29, 24.312], [-8.628, 4.388, 25.712], [-6.786, 3.353, 22.795], [-10.454, 5.423, 24.299], [-10.468, 7.543, 25.692], [-8.67, 6.504, 22.774], [-4.989, 2.29, 24.311], [-4.993, 4.414, 25.683], [-3.194, 3.33, 22.778], [-6.826, 5.459, 24.307], [-6.823, 7.543, 25.717], [-5.036, 6.517, 22.795], [-2.947, 3.034, 20.354], [-0.115, -0.023, 20.43], [-5.993, -0.053, 20.32], [-0.446, 3.68, 20.388], [-6.657, 3.672, 20.338], [-3.458, 0.491, 20.38], [-4.486, -1.65, 18.939], [-1.475, 1.494, 18.85], [-7.558, 1.54, 18.916], [-2.026, 5.237, 18.891], [-8.112, -1.024, 18.905], [-5.049, 2.081, 18.952], [-1.514, 4.72, 16.531], [-7.569, -1.573, 16.531], [-4.542, 1.573, 16.531], [-8.084, 2.109, 16.531], [-5.057, -1.038, 16.531], [-2.029, 2.109, 16.531], [-3.028, 0.0, 15.06], [0.0, 3.146, 15.06], [-6.055, 3.146, 15.06], [-0.515, 0.536, 15.06], [-6.571, 0.536, 15.06], [-3.543, 3.682, 15.06], [-9.083, -3.146, 12.682], [-6.055, 0.0, 12.682], [-3.028, 3.146, 12.682], [-6.571, 3.682, 12.682], [-3.543, 0.536, 12.682], [-0.515, 3.682, 12.682], [-1.514, 1.573, 11.177], [-7.569, 1.573, 11.177], [-4.542, -1.573, 11.177], [-8.084, -1.038, 11.177], [-5.057, 2.109, 11.177], [-2.029, 5.255, 11.177], [-7.569, -1.573, 8.772], [-4.542, 1.573, 8.772], [-1.514, 4.72, 8.772], [-5.057, -1.038, 8.772], [-2.029, 2.109, 8.772], [-8.084, 2.109, 8.772], [-9.083, 0.0, 7.095], [-6.055, 3.146, 7.095], [-3.028, 0.0, 7.095], [-6.571, 0.536, 7.095], [-3.543, 3.682, 7.095], [-0.515, 0.536, 7.095]]}}], "notes_on_the_results": {"known_limit": "For monolayer HfS₂ on Ga(010), the barriers depend on where in the sheet its HSE06 edges are lined up. If r²SCAN+rVV10's potential is read at the face that is away from the contact, in place of the innermost atoms, the electron barrier is about 0.21 eV lower, and the hole barrier as much higher, which is 10% of the sheet's gap. Which reading is the better is untested here, so that is an uncertainty, and not a correction. Both come from the same runs of our DFT code, and differ because the contact doesn't shift the potential evenly through the sheet."}, "run_times": ["starting structure from the learned potential PET-MAD, 2 runs (51 to 63 atoms): 28 to 35 s each on 16 vCPUs (Intel Xeon).", "r²SCAN+rVV10 relaxation in our DFT code, 2 runs (51 to 63 atoms): 366 to 1,515 s each on 16 vCPUs (Intel Xeon).", "r²SCAN+rVV10 single point in our DFT code, 2 runs (51 to 63 atoms): 228 to 284 s each on 16 vCPUs (AMD EPYC, Intel Xeon).", "r²SCAN+rVV10 single points on the whole and its two parts in our DFT code, 2 runs (51 to 63 atoms): 236 to 282 s each on 16 vCPUs (AMD EPYC, Intel Xeon)."]}